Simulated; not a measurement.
{"formula": "K2Cu2PaSe4", "space_group": "C2/m", "property": "magnetic ground state among collinear orders", "method": {"name": "r²SCAN+rVV10", "program": "dft", "known_error": "On compounds of Ce, Yb and the actinides in our tests, it told rightly whether a magnet has a net moment or is an antiferromagnet in 29 of 41, and gave moments to 30 of 43 that have no magnetic order. Its competing phases and elements may have used any of our builds. Put on one zero, their energies agreed within 0.13 meV per atom in nine of ten, but about one magnetic run in fifty ended in another state."}, "notes": ["The moments are spins alone, and a site's is that within a sphere whose radius is about 0.4 of its atom's shortest bond.", "The values with spin–orbit coupling rest on a further run, with no atom moved and the spins started along c. All the others leave it out.", "Few compounds of Pa have been made, so a missing competing phase is likelier than usual.", "A partly filled 5f shell has several states in r²SCAN, and a calculation can end in one that is up to 0.1 eV per atom above the lowest, with another gap and another ranking of the magnetic orders.", "The moments on protactinium are the spins alone, without the orbital moment, which opposes the spin and is usually as large or larger. The real moments on protactinium, and their order, may be quite different, or they may vanish.", "r²SCAN puts the filled 5f levels of protactinium too high and the empty ones too low, so the real gap may be much wider than r²SCAN's.", "With spin–orbit coupling a gap in r²SCAN+rVV10 is usually too narrow, so it needn't be nearer the real one than the gap without."], "caution": "Some of these results are doubtful; see the notes after them.", "structure": {"cell": {"a": 14.848, "b": 4.097, "c": 7.801, "beta": 109.84}, "sites": [["K", "4i", 0.1366, 0, 0.5635], ["Cu", "4i", 0.3173, 0, 0.0092], ["Pa", "2a", 0, 0, 0], ["Se", "4i", 0.2024, 0, 0.1826], ["Se", "4i", 0.4782, 0, 0.2419]], "relaxed_in": "r²SCAN+rVV10", "starting_structure": "a calculated one from the Alexandria database"}, "values": {"magnetic_order": "antiferromagnetic", "kind_of_order_is_decided_in_this_method": true, "net_moment_μB_per_formula_unit": 0.0, "site_moments_μB": {"Pa": [0.97, -0.97]}, "with_spin_orbit": {"sizes_of_spin_moments_μB": {"Pa": 0.89}}, "without_it_on_the_same_k_points": {"sizes_of_spin_moments_μB": {"Pa": 0.97}}}, "ground_state": {"method": "r²SCAN+rVV10", "program": "dft", "energy_above_hull_meV_per_atom": 7}, "notes_on_the_results": {"notes": ["By their coarse meshes of k-points, the list's energies can be several meV off.", "Spins are opposed in all of the Pa–Pa pairs at 4.10 Å. The spins form alternating (110) layers, 3.9 Å apart.", "This is the lowest state found from ten collinear starts. The list's distances and energies, per Pa, are from rougher runs with fewer k-points, on the structure relaxed from parallel spins. With the two compared states relaxed and with the full k-points, this state lies 5.1 meV per Pa below parallel spins. The order that is lowest in the list ends 1.5 meV per Pa above this one. The list leaves out further states, from +2.0 up. In the list, the states at −1.2 and 0 are metals.", "This order ends lower than in the list, after a relaxation that strains the crystal by up to 2.3% and shifts atoms by up to 0.04 Å.", "The ground state's band edges weren't searched for again with spin–orbit coupling, so its gap with that may be too wide."]}}